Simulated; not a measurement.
{"formula": "SrIrF6", "space_group": "R-3", "property": "magnetic ordering temperature, exchange couplings and magnons", "method": {"name": "r²SCAN fit to collinear orders' energies, with a classical Monte Carlo", "program": "The DFT code and UppASD 6.0.2", "known_error": "On insulators in our tests, it came within a quarter of the measured ordering temperature for 8 of 17, and was mostly too high."}, "notes": ["These values belong to the calculated collinear order, which may well not be the real one, and another order would have others.", "The couplings are from the energies of collinear orders, with the relaxed crystal held. 14 runs were made, in cells of up to 32 atoms. The k-meshes have 40 to 98 points.", "The Curie–Weiss temperature is much rougher than an ordering temperature, and can have the wrong sign where couplings compete.", "A coupling's neighbours are the number of such pairs that an atom of its first site has, on average.", "With the same couplings, quantum spins S would have mean-field and Curie–Weiss temperatures (S + 1)/S times as large as these classical ones.", "The values leave out spin–orbit coupling.", "The remaining notes are on the crystal's structure and ground state.", "With spin–orbit coupling a gap in r²SCAN is usually too narrow, so it needn't be nearer the real one than the gap without.", "The magnetic orders were compared without spin–orbit coupling, which is strong on Ir, and can change which is lowest.", "r²SCAN can choose the wrong magnetic order, or give one to a crystal that really has none."], "caution": "The crystal's structure or ground state is in some doubt; see the notes after the results.", "values": {"curie_temperature_K": 0.73, "mean_field_temperature_K": 0.98, "curie_weiss_temperature_K": 0.98, "model_keeps_the_order": true, "magnon_bandwidth_meV": 1.0, "spin_wave_stiffness_meV_Å2": 2.4, "exchange_stiffness_pJ_per_m": 0.01, "mean_spins_with_what_they_induce_μB": {"Ir": 1.0}, "chief_couplings": [{"pair": "Ir–Ir", "distance_Å": 5.37, "neighbours": 6, "J_meV": 0.0}, {"pair": "Ir–Ir", "distance_Å": 5.99, "neighbours": 6, "J_meV": 0.04}, {"pair": "Ir–Ir", "distance_Å": 8.04, "neighbours": 6, "J_meV": 0.0}, {"pair": "Ir–Ir", "distance_Å": 9.3, "neighbours": 6, "J_meV": 0.0}]}, "structure": {"cell": {"a": 5.367, "c": 15.368}, "sites": [["Sr", "3a", 0, 0, 0], ["Ir", "3b", 0, 0, 0.5], ["F", "18f", -0.0328, 0.3531, 0.9084]], "relaxed_in": "r²SCAN", "starting_structure": "a calculated one from the Open Quantum Materials Database"}, "ground_state": {"method": "r²SCAN", "program": "dft", "energy_above_hull_meV_per_atom": 34, "magnetic_order": "ferromagnetic", "kind_of_order_is_decided_in_this_method": false}, "notes_on_the_results": {"notes": ["They are fitted to E = −Σ J e·e over pairs of unit vectors, so a positive J favours parallel spins. There are 4 couplings, out to 9.3 Å, which take in those of longer bonds. The fit misses the energies by 0.00 meV per spin, where those energies span 0.26 meV per spin.", "All of one atom's couplings add up to: Ir +0.25 meV.", "In the model this order is stable against every small turn, so no spiral, canting or other order lies lower.", "The magnons are from linear spin-wave theory without anisotropy. Their stiffness is the geometric mean of three principal values that run from 1.4 to 6.8 meV Å².", "The remaining notes are on the crystal's structure and ground state.", "The crystal lies 34 meV per atom above another structure of this formula, one built by analogy with a form of BaIrF₆, in space group P-1.", "The magnetic order is undecided, since the lowest states are too close to rank with confidence.", "The gap depends on the order: in r²SCAN and on the same k-points, another state, with opposed spins and no net moment, has a gap that is 0.09 eV wider.", "Without a U, the gap in r²SCAN of a compound with moments on an open d shell can be several times too narrow.", "Spin–orbit coupling takes the ground state's largest spin moment from 0.52 to 0.34 μB."]}, "run_times": {"this_property": ["r²SCAN single point, 14 runs (spin-polarised): from 7 s (16 atoms, 98 k-points) to 29 s (32 atoms, 48 k-points) on 16 vCPUs (AMD EPYC), summing to 4.2 min.", "UppASD, classical Heisenberg Monte Carlo temperature scan with the model's ground state and spin waves (1 spin and 12 couplings per cell, supercells of some thousands of spins): 30 s on 16 vCPUs (AMD EPYC).", "Together these used 76 vCPU-minutes."]}}